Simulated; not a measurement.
{"formula": "GdCo9Si4", "space_group": "I4/mcm", "property": "electric field gradients and quadrupole couplings", "method": {"name": "r²SCAN", "program": "dft", "known_error": "In our tests on 74 crystals, none a known magnet or with a U, 83 quadrupole couplings lay typically 10% from the measured ones, but small ones can be far off, and in four salts with nearly degenerate d orbitals Fe's Mössbauer splittings were mostly 1.6 to 3 times too large."}, "notes": ["The gradients are for atoms at rest. Vzz is the tensor's principal value of largest size. A coupling is the size of eQVzz/h, for the isotope's tabulated quadrupole moment Q (Stone, IAEA, INDC(NDS)-0833, 2021). A site's number counts its element's sites in the structure's order.", "Spin–orbit coupling is left out, which can move the gradients at and beside Gd. In our tests it moved some heavy elements' by next to nothing, and Bi's in Bi₂Se₃ by over half.", "The gradient at Gd is less sure than the known error says: in our tests on three metals, Gd's was 0.4 to 1.6 times the measured one.", "The gradients are those of the magnetic state, whose order, uneven filling of the orbitals or slight distortion can give a site a gradient or an asymmetry that the structure's symmetry forbids. Where it makes a site's atoms differ, the largest is given. An NQR line leaves out the hyperfine field of that order, which would split it.", "The remaining notes are on the crystal's structure and ground state.", "r²SCAN puts the magnetic metals Cr, Fe and Co too low in energy beside many of their compounds, so one that has been made can seem unstable, most of all where that element is among its competing phases.", "r²SCAN can give a metal moments that are too large, or that the real one lacks, and can choose the wrong order."], "caution": "Some of these results are doubtful; see the notes after them.", "structure": {"cell": {"a": 7.657, "c": 11.545}, "sites": [["Gd", "4a", 0, 0, 0.25], ["Co", "4d", 0, 0.5, 0], ["Co", "16k", 0.0682, 0.1961, 0], ["Co", "16l", 0.1291, 0.6291, 0.3196], ["Si", "16l", 0.1674, 0.6674, 0.1248]], "relaxed_in": "r²SCAN", "starting_structure": "a calculated one from the Materials Project"}, "values": {"sites": {"Gd": {"Vzz_1e21_V_per_m2": 5.38, "asymmetry": 0.0, "isotope": "155Gd", "quadrupole_coupling_size_MHz": 165, "highest_NQR_line_MHz": 82.7}, "Co1": {"Vzz_1e21_V_per_m2": -4.84, "asymmetry": 0.08, "Vzz_axis": "at right angles to c", "isotope": "59Co", "quadrupole_coupling_size_MHz": 49.1, "highest_NQR_line_MHz": 10.5}, "Co2": {"Vzz_1e21_V_per_m2": -2.99, "asymmetry": 0.45, "Vzz_axis": "at right angles to c", "isotope": "59Co", "quadrupole_coupling_size_MHz": 30.4, "highest_NQR_line_MHz": 6.38}, "Co3": {"Vzz_1e21_V_per_m2": 5.13, "asymmetry": 0.06, "Vzz_axis": "at 67° to its shortest bond (to Si)", "isotope": "59Co", "quadrupole_coupling_size_MHz": 52.1, "highest_NQR_line_MHz": 11.2}, "Si": {"Vzz_1e21_V_per_m2": -2.01, "asymmetry": 0.65}}}, "ground_state": {"method": "r²SCAN", "program": "dft", "energy_above_hull_meV_per_atom": 5, "magnetic_order": "ferromagnetic", "kind_of_order_is_decided_in_this_method": false}, "notes_on_the_results": {"notes": ["By Löwdin's projections, Co1's d orbitals hold 7.92 electrons, and dxy + dx²−y² − (dxz + dyz)/2 − dz² is −0.27, with z along the axis of Vzz; Co2's d orbitals hold 7.80 electrons, and dxy + dx²−y² − (dxz + dyz)/2 − dz² is −0.02, with z along the axis of Vzz; Co3's d orbitals hold 7.97 electrons, and dxy + dx²−y² − (dxz + dyz)/2 − dz² is +0.11, with z along the axis of Vzz. These counts move charge from anions to cations, so they compare only between sites with like neighbours, and to about 0.03 electron. A positive imbalance makes Vzz more positive, but uneven p orbitals, which aren't counted, often outweigh it.", "At Gd and Si, a coarser mesh of k-points may change the gradient by up to a quarter, or by 0.04 × 10²¹ V/m² where it is small.", "The remaining notes are on the crystal's structure and ground state.", "The magnetic order is undecided, since the lowest states are too close to rank with confidence."]}, "run_times": {"this_property": ["r²SCAN single point with electric field gradients, 2 runs (28 atoms, spin-polarised): 68 s (200 k-points) and 89 s (7×7×7 k-mesh) on 16 vCPUs.", "r²SCAN single point (28 atoms, 7×7×7 k-mesh, spin-polarised): 1.9 min on 16 vCPUs (AMD EPYC).", "Together these used 72 vCPU-minutes."]}}